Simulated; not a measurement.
{"material": "amorphous Ga₀.₆Nb₀.₄O₁.₉ on Si", "family": "amorphous insulators on silicon, germanium and other cubic channels", "design": {"channel": "Si", "host": "Ga", "guest": "Nb", "share": 0.4, "nitrogen": 0}, "what": "one periodic stack of amorphous Ga₀.₆Nb₀.₄O₁.₉ and Si(001), with two interfaces", "formula": "Ga25Nb17O96Si88", "method": "A stack is periodic, with two abrupt interfaces on Si(001), and has no native oxide, interlayer, hydrogen or fixed charge. The insulator has just enough extra anions to take the electrons of the faces' cut bonds. The insulator was melted and quenched between the faces by the learned potential PET-MAD, with every mass set to 25 u, under restraints that keep the channel whole, its back bonds free of anions, the anions apart and the film unpolarised. Then r²SCAN relaxed it for up to about eight steps at one k-point, with the channel's inner planes held, and lined up the two sides by the potentials at their atoms. The insulator's edges are medians over 6 cells of the glass alone, which PET-MAD quenched and r²SCAN relaxed. They are from PBE0 with 1/ε∞ of exact exchange, in one snapshot of PET-MAD's zero-point and 300 K vibrations. The channel's edges are HSE06's at r²SCAN's lattice, with the valence edge raised as spin–orbit coupling raises r²SCAN's. The code is our DFT code, but for the channel's lattice and spin–orbit shift and the glass's ε∞, which are VASP's.", "check_against_measurements": {"summary": "This method failed its check, against internal photoemission from one group on 12 channels and photoemission from seven groups on silicon. Between channels, a change in the insulator's conduction edge over the channel's valence edge was 0.68 eV off (root mean square), where 0.5 was allowed and predicting no change gives 0.70. A change of insulator was 0.69 eV off for electrons, against 0.64, and 0.87 for holes, against 0.92. Without silica, both were about twice as far off as predicting no change. Against internal photoemission, the conduction edges of insulators other than silica lay 0.5 eV too low on silicon, on average, and 0.5 eV too high on germanium. Barriers for holes were 0.7 eV too high on average, and Al₂O₃'s and HfO₂'s on silicon 0.9 to 2.3 eV too high. Nine of the alloy channels weren't compared, SiGe among them. The channel's gap, which the barrier for electrons subtracts, is unchecked, as are the density, the permittivity and the bonds.", "properties": {}}, "caveats": ["The potential feels no long-range field, and it sets where the ions near the interface end up, and so the interface's dipole. Melting eight pairs again in r²SCAN moved their mean barriers by up to 0.7 eV, and the standard errors leave that out.", "A stack has a gap if r²SCAN gives it over 0.3 eV at its one k-point. The others are averaged in, and the mean is unsound if they are the majority.", "By our own rule, a cell is partly crystallised if its cations' strongest Bragg peak is over half a perfect crystal's. Glassy ones have 0.15 to 0.4 of it, and some lie between.", "The hybrid's gaps of these glasses can miss those of real films by about 2 eV either way. Silica's is 9.9 eV against a measured 8.9 (Afanas'ev and Stesmans, 2000)."], "this_stack": {"electron_barrier_ev": 0.712, "hole_barrier_ev": 3.846, "r2scan_gap_at_one_k_point_ev": 0.399}, "mean_of_all_stacks": {"electron_barrier_ev": null, "hole_barrier_ev": null, "percent_with_a_gap": 30.0}, "partly_crystallised": false, "strongest_bragg_peak_of_the_cations": 0.258, "mean_atom_of_the_channel_faces": {"bonds_to_insulator_anions": 2.125, "bonds_to_insulator_cations": 0.0, "bonds_along_the_face": 0.0, "share_with_under_four_bonds": 0.0}, "largest_force_left_ev_angstrom": 0.166, "quench_ps": 15.0, "structure_from_learned_potential": {"lattice_angstrom": [[10.88, 0.0, 0.0], [0.0, 10.88, 0.0], [0.0, 0.0, 33.232]], "sites_fractional": [["Si", 0.9439, 0.9563, 0.4133], ["Si", 0.2574, 0.2634, 0.4131], ["Si", 0.9928, 0.4627, 0.409], ["Si", 0.2588, 0.7762, 0.4108], ["Si", 0.4671, 0.9783, 0.4102], ["Si", 0.768, 0.2708, 0.4106], ["Si", 0.5459, 0.5587, 0.409], ["Si", 0.7839, 0.7078, 0.4198], ["Si", 0.1301, 0.3633, 0.3672], ["Si", 0.3718, 0.1288, 0.3697], ["Si", 0.1129, 0.8793, 0.3713], ["Si", 0.3715, 0.6294, 0.372], ["Si", 0.627, 0.386, 0.3715], ["Si", 0.8671, 0.1185, 0.3714], ["Si", 0.6001, 0.8889, 0.3636], ["Si", 0.8907, 0.6106, 0.3685], ["Si", 0.9959, 0.2423, 0.3284], ["Si", 0.2447, 0.0017, 0.3291], ["Si", 0.0027, 0.749, 0.3281], ["Si", 0.2507, 0.5003, 0.329], ["Si", 0.5021, 0.2537, 0.3297], ["Si", 0.7467, 0.0005, 0.3277], ["Si", 0.4928, 0.7458, 0.3266], ["Si", 0.7527, 0.4998, 0.3275], ["Si", 0.125, 0.125, 0.2865], ["Si", 0.375, 0.375, 0.2865], ["Si", 0.125, 0.625, 0.2865], ["Si", 0.375, 0.875, 0.2865], ["Si", 0.625, 0.125, 0.2865], ["Si", 0.875, 0.375, 0.2865], ["Si", 0.625, 0.625, 0.2865], ["Si", 0.875, 0.875, 0.2865], ["Si", 0.0, 0.0, 0.2455], ["Si", 0.25, 0.25, 0.2455], ["Si", 0.0, 0.5, 0.2455], ["Si", 0.25, 0.75, 0.2455], ["Si", 0.5, 0.0, 0.2455], ["Si", 0.75, 0.25, 0.2455], ["Si", 0.5, 0.5, 0.2455], ["Si", 0.75, 0.75, 0.2455], ["Si", 0.125, 0.375, 0.2046], ["Si", 0.375, 0.125, 0.2046], ["Si", 0.125, 0.875, 0.2046], ["Si", 0.375, 0.625, 0.2046], ["Si", 0.625, 0.375, 0.2046], ["Si", 0.875, 0.125, 0.2046], ["Si", 0.625, 0.875, 0.2046], ["Si", 0.875, 0.625, 0.2046], ["Si", 0.0, 0.25, 0.1637], ["Si", 0.25, 0.0, 0.1637], ["Si", 0.0, 0.75, 0.1637], ["Si", 0.25, 0.5, 0.1637], ["Si", 0.5, 0.25, 0.1637], ["Si", 0.75, 0.0, 0.1637], ["Si", 0.5, 0.75, 0.1637], ["Si", 0.75, 0.5, 0.1637], ["Si", 0.125, 0.125, 0.1228], ["Si", 0.375, 0.375, 0.1228], ["Si", 0.125, 0.625, 0.1228], ["Si", 0.375, 0.875, 0.1228], ["Si", 0.625, 0.125, 0.1228], ["Si", 0.875, 0.375, 0.1228], ["Si", 0.625, 0.625, 0.1228], ["Si", 0.875, 0.875, 0.1228], ["Si", 0.0014, 0.9969, 0.0794], ["Si", 0.2461, 0.2507, 0.0822], ["Si", 0.0094, 0.4981, 0.0778], ["Si", 0.2555, 0.7431, 0.079], ["Si", 0.5055, 0.9937, 0.0845], ["Si", 0.7563, 0.2438, 0.0835], ["Si", 0.5041, 0.502, 0.0819], ["Si", 0.759, 0.745, 0.0799], ["Si", 0.1386, 0.3672, 0.0335], ["Si", 0.3786, 0.1217, 0.048], ["Si", 0.1343, 0.8755, 0.0389], ["Si", 0.3864, 0.6154, 0.0354], ["Si", 0.6418, 0.3796, 0.0455], ["Si", 0.8667, 0.1183, 0.0386], ["Si", 0.6276, 0.8731, 0.042], ["Si", 0.8947, 0.6339, 0.036], ["Si", 0.9792, 0.255, 0.9982], ["Si", 0.2929, 0.9852, 0.0012], ["Si", 0.0369, 0.7666, 0.9823], ["Si", 0.3141, 0.4497, 0.9923], ["Si", 0.5099, 0.2466, 0.0126], ["Si", 0.6997, 0.0282, 0.9981], ["Si", 0.4949, 0.771, 0.9978], ["Si", 0.7858, 0.4751, 0.0014], ["Nb", 0.6932, 0.4102, 0.9114], ["O", 0.0053, 0.3156, 0.7341], ["O", 0.4179, 0.3379, 0.986], ["O", 0.7849, 0.4275, 0.5059], ["O", 0.9893, 0.231, 0.5058], ["Nb", 0.3452, 0.4952, 0.7514], ["O", 0.3434, 0.9714, 0.8627], ["O", 0.1702, 0.4673, 0.7598], ["Ga", 0.0133, 0.7775, 0.8032], ["O", 0.773, 0.7152, 0.8985], ["Ga", 0.0299, 0.4836, 0.725], ["O", 0.0034, 0.154, 0.7864], ["Ga", 0.6702, 0.8219, 0.9239], ["O", 0.4354, 0.0581, 0.7536], ["O", 0.8534, 0.7545, 0.596], ["O", 0.4048, 0.792, 0.8046], ["O", 0.6196, 0.8956, 0.7887], ["O", 0.1483, 0.9141, 0.8133], ["O", 0.831, 0.8511, 0.4191], ["O", 0.7116, 0.8994, 0.5461], ["Ga", 0.9014, 0.5399, 0.4887], ["O", 0.5812, 0.9332, 0.6064], ["Ga", 0.1011, 0.3079, 0.7835], ["Nb", 0.3329, 0.0925, 0.9031], ["O", 0.9126, 0.0107, 0.7249], ["O", 0.1824, 0.1873, 0.4451], ["O", 0.8851, 0.3691, 0.9863], ["O", 0.3669, 0.8752, 0.4242], ["O", 0.7383, 0.1921, 0.7625], ["O", 0.8338, 0.2177, 0.6825], ["O", 0.8285, 0.4496, 0.8811], ["O", 0.3344, 0.2502, 0.8843], ["O", 0.1616, 0.0067, 0.7306], ["O", 0.396, 0.9865, 0.6641], ["O", 0.6326, 0.1885, 0.616], ["Nb", 0.3694, 0.6107, 0.5549], ["O", 0.2826, 0.0608, 0.9584], ["O", 0.2003, 0.0215, 0.51], ["Ga", 0.3961, 0.2059, 0.77], ["O", 0.8793, 0.3689, 0.4228], ["O", 0.1096, 0.5236, 0.6791], ["O", 0.4661, 0.5822, 0.7778], ["O", 0.7078, 0.2479, 0.925], ["O", 0.9087, 0.5531, 0.7534], ["O", 0.1026, 0.6648, 0.6116], ["O", 0.8158, 0.0332, 0.6071], ["Ga", 0.4161, 0.3641, 0.8528], ["O", 0.7142, 0.97, 0.9521], ["O", 0.3384, 0.3783, 0.4298], ["O", 0.6423, 0.0308, 0.689], ["O", 0.694, 0.6838, 0.7997], ["Nb", 0.734, 0.114, 0.6521], ["O", 0.6926, 0.1747, 0.8474], ["O", 0.503, 0.8114, 0.7182], ["O", 0.5379, 0.5224, 0.4586], ["O", 0.19, 0.7203, 0.4492], ["O", 0.3039, 0.7242, 0.8863], ["Nb", 0.2104, 0.6362, 0.6529], ["O", 0.0182, 0.841, 0.8924], ["O", 0.5991, 0.1409, 0.9916], ["O", 0.5126, 0.0883, 0.9089], ["O", 0.2355, 0.1999, 0.7903], ["Ga", 0.4553, 0.3334, 0.6377], ["O", 0.3905, 0.7275, 0.6472], ["O", 0.2807, 0.5133, 0.5065], ["O", 0.548, 0.4851, 0.6556], ["O", 0.2926, 0.4989, 0.9474], ["O", 0.7054, 0.5025, 0.9597], ["Nb", 0.5678, 0.1444, 0.4936], ["Ga", 0.1583, 0.6213, 0.4908], ["Ga", 0.6594, 0.0526, 0.5705], ["O", 0.7924, 0.644, 0.4642], ["Ga", 0.1439, 0.0537, 0.784], ["O", 0.4838, 0.7341, 0.5698], ["O", 0.292, 0.9184, 0.5886], ["O", 0.1458, 0.069, 0.8942], ["Ga", 0.1946, 0.8982, 0.5435], ["O", 0.4946, 0.5004, 0.5342], ["O", 0.0346, 0.5155, 0.4544], ["Nb", 0.9447, 0.6935, 0.8945], ["Nb", 0.8892, 0.1695, 0.7388], ["O", 0.7219, 0.2223, 0.4556], ["O", 0.3037, 0.4584, 0.8268], ["O", 0.0116, 0.6144, 0.5237], ["O", 0.1611, 0.6892, 0.8178], ["O", 0.7013, 0.6417, 0.5421], ["O", 0.9808, 0.0054, 0.4565], ["O", 0.4959, 0.2804, 0.8096], ["O", 0.6375, 0.6239, 0.7251], ["Ga", 0.7478, 0.5643, 0.763], ["Ga", 0.4912, 0.984, 0.7101], ["O", 0.5127, 0.0637, 0.5373], ["O", 0.0128, 0.7834, 0.747], ["Nb", 0.2815, 0.8188, 0.8405], ["Ga", 0.6413, 0.5284, 0.5062], ["Ga", 0.1565, 0.5307, 0.8404], ["O", 0.1764, 0.7313, 0.9682], ["O", 0.3547, 0.5748, 0.7017], ["Ga", 0.3986, 0.4257, 0.4786], ["O", 0.3131, 0.5505, 0.6022], ["Ga", 0.2225, 0.6346, 0.9261], ["Ga", 0.0868, 0.1107, 0.4834], ["O", 0.6361, 0.6851, 0.409], ["O", 0.0352, 0.8714, 0.5641], ["Nb", 0.6836, 0.0896, 0.8941], ["O", 0.5323, 0.0379, 0.4496], ["O", 0.4007, 0.3425, 0.7367], ["O", 0.55, 0.4237, 0.8816], ["O", 0.9326, 0.6366, 0.8366], ["Ga", 0.6645, 0.2747, 0.8037], ["O", 0.0413, 0.4049, 0.8254], ["O", 0.716, 0.1675, 0.5298], ["O", 0.9925, 0.918, 0.6559], ["O", 0.4749, 0.2817, 0.4928], ["O", 0.8669, 0.0627, 0.8969], ["Nb", 0.4199, 0.8843, 0.6213], ["Ga", 0.0005, 0.7035, 0.5702], ["Nb", 0.0584, 0.8922, 0.7076], ["O", 0.5591, 0.7426, 0.9545], ["Ga", 0.7365, 0.8442, 0.8261], ["Nb", 0.0097, 0.0261, 0.9235], ["O", 0.0123, 0.1688, 0.9592], ["Ga", 0.9308, 0.9107, 0.6063], ["O", 0.2381, 0.7265, 0.5341], ["O", 0.6635, 0.9144, 0.8747], ["O", 0.0989, 0.5751, 0.8918], ["O", 0.1761, 0.774, 0.6833], ["Nb", 0.5459, 0.7533, 0.7704], ["Nb", 0.5377, 0.6392, 0.6747], ["Ga", 0.8865, 0.4746, 0.8287], ["O", 0.8922, 0.8803, 0.8192], ["O", 0.3933, 0.8791, 0.9905], ["O", 0.6352, 0.7171, 0.6374], ["O", 0.7469, 0.4257, 0.7997], ["O", 0.9947, 0.9072, 0.9669], ["Ga", 0.8316, 0.2561, 0.5004], ["O", 0.9572, 0.673, 0.9521], ["Nb", 0.6758, 0.7679, 0.5777]]}, "structure_after_r2scan": {"lattice_angstrom": [[10.88, 0.0, 0.0], [0.0, 10.88, 0.0], [0.0, 0.0, 33.232]], "sites_fractional": [["Si", 0.9449, 0.9571, 0.413], ["Si", 0.2571, 0.2617, 0.4126], ["Si", 0.9914, 0.4647, 0.4089], ["Si", 0.2583, 0.7783, 0.4103], ["Si", 0.4664, 0.9784, 0.4084], ["Si", 0.7679, 0.273, 0.4096], ["Si", 0.546, 0.5603, 0.4081], ["Si", 0.7834, 0.7082, 0.4198], ["Si", 0.1299, 0.3644, 0.3673], ["Si", 0.3714, 0.1291, 0.3686], ["Si", 0.1121, 0.88, 0.3712], ["Si", 0.3702, 0.6297, 0.3723], ["Si", 0.626, 0.3873, 0.3714], ["Si", 0.8664, 0.1188, 0.3714], ["Si", 0.6003, 0.8882, 0.3628], ["Si", 0.8903, 0.6117, 0.3682], ["Si", 0.9957, 0.2428, 0.3284], ["Si", 0.2439, 0.001, 0.3286], ["Si", 0.003, 0.7496, 0.3279], ["Si", 0.251, 0.5005, 0.3289], ["Si", 0.5025, 0.2538, 0.3293], ["Si", 0.7474, 0.0002, 0.3276], ["Si", 0.4923, 0.7443, 0.3267], ["Si", 0.7526, 0.5, 0.3275], ["Si", 0.125, 0.125, 0.2865], ["Si", 0.375, 0.375, 0.2865], ["Si", 0.125, 0.625, 0.2865], ["Si", 0.375, 0.875, 0.2865], ["Si", 0.625, 0.125, 0.2865], ["Si", 0.875, 0.375, 0.2865], ["Si", 0.625, 0.625, 0.2865], ["Si", 0.875, 0.875, 0.2865], ["Si", 0.0, 0.0, 0.2455], ["Si", 0.25, 0.25, 0.2455], ["Si", 0.0, 0.5, 0.2455], ["Si", 0.25, 0.75, 0.2455], ["Si", 0.5, 0.0, 0.2455], ["Si", 0.75, 0.25, 0.2455], ["Si", 0.5, 0.5, 0.2455], ["Si", 0.75, 0.75, 0.2455], ["Si", 0.125, 0.375, 0.2046], ["Si", 0.375, 0.125, 0.2046], ["Si", 0.125, 0.875, 0.2046], ["Si", 0.375, 0.625, 0.2046], ["Si", 0.625, 0.375, 0.2046], ["Si", 0.875, 0.125, 0.2046], ["Si", 0.625, 0.875, 0.2046], ["Si", 0.875, 0.625, 0.2046], ["Si", 0.0, 0.25, 0.1637], ["Si", 0.25, 0.0, 0.1637], ["Si", 0.0, 0.75, 0.1637], ["Si", 0.25, 0.5, 0.1637], ["Si", 0.5, 0.25, 0.1637], ["Si", 0.75, 0.0, 0.1637], ["Si", 0.5, 0.75, 0.1637], ["Si", 0.75, 0.5, 0.1637], ["Si", 0.125, 0.125, 0.1228], ["Si", 0.375, 0.375, 0.1228], ["Si", 0.125, 0.625, 0.1228], ["Si", 0.375, 0.875, 0.1228], ["Si", 0.625, 0.125, 0.1228], ["Si", 0.875, 0.375, 0.1228], ["Si", 0.625, 0.625, 0.1228], ["Si", 0.875, 0.875, 0.1228], ["Si", 0.0008, 0.9985, 0.0795], ["Si", 0.2439, 0.2515, 0.0825], ["Si", 0.006, 0.5012, 0.0776], ["Si", 0.2523, 0.7457, 0.0784], ["Si", 0.503, 0.9956, 0.0849], ["Si", 0.7543, 0.245, 0.0839], ["Si", 0.5017, 0.5038, 0.082], ["Si", 0.7573, 0.7458, 0.08], ["Si", 0.135, 0.3695, 0.0343], ["Si", 0.3741, 0.1211, 0.0483], ["Si", 0.1288, 0.8772, 0.0373], ["Si", 0.3832, 0.6168, 0.0349], ["Si", 0.6371, 0.3792, 0.0463], ["Si", 0.8642, 0.1195, 0.0388], ["Si", 0.6243, 0.8737, 0.0427], ["Si", 0.8896, 0.6369, 0.0345], ["Si", 0.9735, 0.2618, 0.0002], ["Si", 0.2886, 0.985, 0.0018], ["Si", 0.0215, 0.7686, 0.9842], ["Si", 0.3084, 0.449, 0.9935], ["Si", 0.5049, 0.247, 0.0141], ["Si", 0.6952, 0.0302, 1.0], ["Si", 0.4913, 0.7741, 0.9983], ["Si", 0.778, 0.4764, 0.0028], ["Nb", 0.6758, 0.4071, 0.9146], ["O", 0.9958, 0.3117, 0.735], ["O", 0.414, 0.3385, 0.9869], ["O", 0.784, 0.4275, 0.5053], ["O", 0.9897, 0.233, 0.5038], ["Nb", 0.3319, 0.4985, 0.7537], ["O", 0.3314, 0.9649, 0.8667], ["O", 0.1548, 0.4702, 0.76], ["Ga", 0.0069, 0.7808, 0.8034], ["O", 0.7617, 0.7341, 0.8884], ["Ga", 0.0203, 0.4769, 0.7222], ["O", 0.9949, 0.1529, 0.7873], ["Ga", 0.6671, 0.8265, 0.9248], ["O", 0.4376, 0.0659, 0.7529], ["O", 0.8488, 0.7596, 0.5982], ["O", 0.3892, 0.7909, 0.8061], ["O", 0.6107, 0.8805, 0.7979], ["O", 0.1394, 0.9128, 0.8132], ["O", 0.8314, 0.8512, 0.4189], ["O", 0.7137, 0.8783, 0.5417], ["Ga", 0.8991, 0.5429, 0.4888], ["O", 0.5857, 0.9352, 0.6026], ["Ga", 0.0906, 0.3074, 0.7838], ["Nb", 0.3202, 0.0947, 0.9042], ["O", 0.9029, 0.005, 0.7286], ["O", 0.1832, 0.1817, 0.444], ["O", 0.8795, 0.3738, 0.9868], ["O", 0.3669, 0.8768, 0.4241], ["O", 0.7265, 0.1867, 0.7638], ["O", 0.8346, 0.211, 0.6836], ["O", 0.8114, 0.4418, 0.8837], ["O", 0.3197, 0.2496, 0.8825], ["O", 0.1516, 0.0037, 0.731], ["O", 0.4063, 0.981, 0.6633], ["O", 0.6219, 0.2225, 0.6283], ["Nb", 0.3652, 0.6126, 0.554], ["O", 0.2692, 0.0615, 0.959], ["O", 0.1952, 0.0269, 0.5129], ["Ga", 0.3887, 0.2095, 0.7704], ["O", 0.8791, 0.3699, 0.4225], ["O", 0.1131, 0.5148, 0.678], ["O", 0.4538, 0.5805, 0.7809], ["O", 0.6945, 0.2476, 0.9299], ["O", 0.8851, 0.557, 0.7356], ["O", 0.0939, 0.658, 0.6107], ["O", 0.8052, 0.0432, 0.6025], ["Ga", 0.4043, 0.3659, 0.8534], ["O", 0.7075, 0.974, 0.9533], ["O", 0.336, 0.3771, 0.4302], ["O", 0.6449, 0.029, 0.6888], ["O", 0.6861, 0.6708, 0.799], ["Nb", 0.728, 0.12, 0.6516], ["O", 0.6843, 0.1842, 0.8506], ["O", 0.502, 0.815, 0.7218], ["O", 0.5361, 0.5251, 0.4578], ["O", 0.187, 0.7267, 0.449], ["O", 0.2917, 0.7123, 0.8866], ["Nb", 0.2028, 0.6353, 0.6523], ["O", 0.034, 0.8333, 0.8881], ["O", 0.5922, 0.1394, 0.9931], ["O", 0.4984, 0.0961, 0.9103], ["O", 0.2268, 0.1991, 0.7889], ["Ga", 0.454, 0.3279, 0.6349], ["O", 0.3782, 0.7262, 0.6476], ["O", 0.2775, 0.5199, 0.5049], ["O", 0.5369, 0.4868, 0.6553], ["O", 0.2834, 0.4917, 0.9476], ["O", 0.6949, 0.5041, 0.9613], ["Nb", 0.569, 0.1487, 0.4906], ["Ga", 0.1544, 0.6288, 0.4908], ["Ga", 0.6707, 0.0309, 0.5624], ["O", 0.786, 0.6441, 0.4647], ["Ga", 0.1345, 0.053, 0.7847], ["O", 0.4804, 0.7348, 0.5697], ["O", 0.298, 0.9177, 0.5892], ["O", 0.135, 0.0755, 0.8933], ["Ga", 0.1934, 0.9014, 0.5455], ["O", 0.49, 0.5035, 0.5325], ["O", 0.0316, 0.519, 0.4543], ["Nb", 0.9435, 0.6984, 0.8927], ["Nb", 0.878, 0.1649, 0.7402], ["O", 0.7215, 0.2243, 0.455], ["O", 0.2896, 0.4563, 0.826], ["O", 0.0062, 0.6232, 0.5234], ["O", 0.1495, 0.6868, 0.8178], ["O", 0.6971, 0.6284, 0.546], ["O", 0.9809, 0.0017, 0.4571], ["O", 0.4877, 0.2843, 0.8101], ["O", 0.6205, 0.6148, 0.7254], ["Ga", 0.7427, 0.5585, 0.7613], ["Ga", 0.4944, 0.9842, 0.711], ["O", 0.5209, 0.058, 0.5333], ["O", 0.0059, 0.7823, 0.7474], ["Nb", 0.2681, 0.8158, 0.8431], ["Ga", 0.6403, 0.5288, 0.5052], ["Ga", 0.1417, 0.5292, 0.84], ["O", 0.1548, 0.7162, 0.9688], ["O", 0.3488, 0.582, 0.7043], ["Ga", 0.3963, 0.4284, 0.4784], ["O", 0.3082, 0.5515, 0.6006], ["Ga", 0.2097, 0.6259, 0.9273], ["Ga", 0.0862, 0.1102, 0.4827], ["O", 0.6359, 0.6865, 0.4082], ["O", 0.0335, 0.876, 0.5665], ["Nb", 0.6715, 0.0925, 0.8963], ["O", 0.5326, 0.0423, 0.447], ["O", 0.3876, 0.3478, 0.7379], ["O", 0.5342, 0.424, 0.8837], ["O", 0.9211, 0.6277, 0.8355], ["Ga", 0.6568, 0.2736, 0.805], ["O", 0.0294, 0.4015, 0.826], ["O", 0.7191, 0.1631, 0.5283], ["O", 0.9775, 0.9342, 0.6569], ["O", 0.4749, 0.2848, 0.493], ["O", 0.858, 0.0664, 0.899], ["Nb", 0.4265, 0.8777, 0.6208], ["Ga", 0.9941, 0.7091, 0.5708], ["Nb", 0.0463, 0.8927, 0.708], ["O", 0.5605, 0.7431, 0.9557], ["Ga", 0.7316, 0.819, 0.8346], ["Nb", 0.0029, 0.04, 0.9257], ["O", 0.0084, 0.1814, 0.9595], ["Ga", 0.9227, 0.9193, 0.6068], ["O", 0.2346, 0.7311, 0.5342], ["O", 0.6473, 0.9262, 0.8775], ["O", 0.0845, 0.5706, 0.8921], ["O", 0.1581, 0.7725, 0.6812], ["Nb", 0.5362, 0.75, 0.774], ["Nb", 0.5246, 0.6358, 0.6769], ["Ga", 0.8731, 0.4661, 0.8334], ["O", 0.8799, 0.8716, 0.8204], ["O", 0.387, 0.8786, 0.9883], ["O", 0.6154, 0.7275, 0.6384], ["O", 0.7485, 0.4193, 0.798], ["O", 0.9883, 0.9108, 0.9639], ["Ga", 0.8319, 0.2575, 0.4998], ["O", 0.9299, 0.6901, 0.9487], ["Nb", 0.6719, 0.7604, 0.579]]}, "definitions": "The barrier for holes is the channel's valence edge less the insulator's, and that for electrons is the insulator's conduction edge less the channel's. By our own rule, the glass's valence edge passes over one filled level for every 20 anions, which in oxides usually puts it 0.2 to 0.7 eV under the highest, and with nitrogen can put it further. Its conduction edge passes over up to as many empty levels that are spread over fewer than ten atoms.", "notes_on_the_results": {"why_null": "Most of this design's stacks have no gap, so charge can cross their interfaces and pin the line-up. The mean barriers are left null, as are those of each stack with no gap."}, "run_times": ["r²SCAN and HSE06 on the channel's crystal in our DFT code (8 atoms): 26 s on 16 vCPUs (Intel Xeon).", "melt, quench and vibrations of the glass with PET-MAD, 6 runs (110 atoms): 2,118 to 2,703 s each on 4 vCPUs (AMD EPYC).", "r²SCAN relaxation of the glass in our DFT code, 6 runs (110 atoms): 186 to 774 s each on 16 vCPUs (AMD EPYC, Intel Xeon).", "levels of the glass in our DFT code, once with HSE06 and twice with dielectric-dependent PBE0, 6 runs (110 atoms): 382 to 676 s each on 16 vCPUs (AMD EPYC, Intel Xeon).", "melt and quench of the insulator on the channel with PET-MAD, 10 runs (226 atoms): 1,170 to 1,591 s each on 16 vCPUs (AMD EPYC).", "r²SCAN relaxation of the stack in our DFT code, 10 runs (226 atoms): 183 to 488 s each on 16 vCPUs (AMD EPYC, Intel Xeon)."]}